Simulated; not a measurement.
{"formula": "Mn2Ni3Zn", "space_group": "P4/mmm", "property": "magnetocrystalline anisotropy and orbital moments", "method": {"name": "r²SCAN with spin–orbit coupling, in the projected form, by second variation, summed by tetrahedra", "program": "dft", "known_error": "On 20 ferromagnetic metals in our tests, given their measured structures and orders, it had the measured easy direction for 16 and the anisotropy constant within a factor of two for 10, but another order can reverse its sign. r²SCAN has no unique form for spins that can tilt. On 60 random magnets with small cells, in the DFT code but with smearing, older PAW data and coarser k-meshes, the spin–orbit part in its multicollinear form, which we trust less, differed from the projected form's by a median of 21%, and had the other sign for 6. In the projected form, second variation came within 10% of self-consistent runs for 56 of the 58 of those that had both."}, "notes": ["These values belong to the calculated collinear order, which may well not be the real one, and another order would have others.", "The anisotropy is for 0 K, and includes the dipolar energy. We haven't tested the orbital moments against measurements.", "An element's sites are numbered as they come in the structure.", "The remaining notes are on the crystal's structure and ground state.", "r²SCAN can give a metal moments that are too large, or that the real one lacks, and can choose the wrong order.", "r²SCAN's large moments on Mn made several metals' volumes over 5% too large in our tests."], "structure": {"cell": {"a": 2.915, "c": 8.559}, "sites": [["Mn", "2g", 0, 0, 0.1708], ["Ni", "1c", 0.5, 0.5, 0], ["Ni", "2h", 0.5, 0.5, 0.3364], ["Zn", "1b", 0, 0, 0.5]], "relaxed_in": "r²SCAN", "starting_structure": "a calculated one from the Alexandria database"}, "values": {"anisotropy_constant_MJ_per_m3": -0.032, "anisotropy_energy_meV_per_magnetic_atom": -0.0029, "easy_plane_at_right_angles_to": "c", "direction_is_clear_of_the_k_point_error": true, "field_that_turns_it_out_of_the_plane_T": 0.051, "spin_magnetisation_T": 1.59, "orbital_moments_μB": {"spins along c": {"Mn": 0.014, "Ni1": 0.05, "Ni2": 0.043}, "spins along a": {"Mn": 0.013, "Ni1": 0.051, "Ni2": 0.039}}}, "ground_state": {"method": "r²SCAN", "program": "dft", "energy_above_hull_meV_per_atom": 10, "magnetic_order": "ferromagnetic"}, "notes_on_the_results": {"notes": ["Spin–orbit coupling is added to the collinear state by second variation. In r²SCAN the spin moments within atomic spheres are Mn 3.72, Ni1 1.03, Ni2 0.74 μB. The magnetic atoms are taken to be those of Mn, Ni1 and Ni2.", "The spins lie in the plane at right angles to c. Along c they cost 0.0029 meV per magnetic atom more, so K = −0.0321 MJ/m³, to within about 0.0140 from the k-points and how they are summed.", "In meV per magnetic atom, the energy along a less that along c is made of +0.0273 from spin–orbit coupling in second variation with smearing, +0.0001 from removing the smearing and −0.0303 from the dipolar fields between the atoms (without a sample's shape). Half the change in each element's spin–orbit energy is Mn +0.0134, Ni +0.0135, Zn +0.0003. That splits what two elements cause together equally between them, and would add up to the first part if second order were exact.", "Orbital moments are means over a site's atoms, projected on orthogonalised (Löwdin) atomic orbitals, in second variation, and positive where parallel to the atom's spin.", "As a magnet it has no easy axis, and so no magnetic hardness.", "The dipolar part is summed over the spin density of the run without spin–orbit coupling. It leaves out each atom's field on itself, taking an atom to be all the points that lie nearest to it. With touching spheres as the atoms, it would be −0.0302 meV per magnetic atom, in place of −0.0303.", "In its projected form, r²SCAN sees the spin density only along the direction that is being tested, so a tilt of the spins away from that direction has no exchange field.", "The finest k-mesh has 3,888 points. The directions' energies are summed on it by tetrahedra, which have no smearing but converge more slowly with the k-mesh. The density, the spin and orbital moments and the elements' shares have a Gaussian smearing of 0.1 eV. The PAW data and the cutoff, of 528 eV, are the defaults of the DFT code."]}, "run_times": {"this_property": ["r²SCAN single point (6 atoms, 486 k-points, spin-polarised): 15 s on 4 vCPUs (Intel Xeon).", "NumPy and SciPy, dipolar sum over the spin density: 3 s on 4 vCPUs (Intel Xeon).", "r²SCAN single point with force-theorem magnetic anisotropy, continued from the converged state (6 atoms, 486 k-points, 3,888-point k-mesh for the non-self-consistent bands, spin-polarised): 1.8 min on 4 vCPUs (Intel Xeon).", "Together these used 8.5 vCPU-minutes."]}}